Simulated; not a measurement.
{"formula": "CaI2", "space_group": "P-3m1", "property": "the gap and the moments in a hybrid functional", "method": {"name": "a hybrid functional, starting from the crystal as relaxed in r²SCAN+rVV10", "program": "dft", "settings": {"hybrid": "r2SCANh"}, "run_in": "r²SCANh", "as_run": ["The DFT code calculated the crystal as relaxed in r²SCAN+rVV10, with no atom moved, in r²SCANh, which has 10% exact exchange at every range, with the rest of exchange and correlation from r²SCAN."], "in_general": "Bands and any moments are made self-consistent in the hybrid from the ground state's magnetic order, with atoms held and without spin–orbit coupling. The less a crystal screens, the more exact exchange it needs. In our tests against 125 nonmagnetic solids' measured gaps, HSE06 was mostly nearer where PBE0 gave under 5 eV, which averaged 0.5 too wide. PBE0 was nearer above. Beyond 6.5 eV both fell short. The DFT code gives the levels and the moments, and our own scripts find the band edges among them.", "caveats": ["Spin–orbit coupling, which is left out, may narrow this gap. In our tests on 207 iodides, pooled over methods from PBE and r²SCAN to hybrids and G₀W₀, it took 0.2 eV off the gap in the median, and up to 0.5."]}, "notes": ["The DFT code calculated the crystal as relaxed in r²SCAN+rVV10, with no atom moved, in r²SCANh, which has 10% exact exchange at every range, with the rest of exchange and correlation from r²SCAN."], "structure": {"cell": {"a": 4.468, "c": 6.973}, "sites": [["Ca", "1a", 0, 0, 0], ["I", "2d", "1/3", "2/3", 0.2541]], "relaxed_in": "r²SCAN+rVV10", "starting_structure": "a calculated one from the Materials Project"}, "values": {"band_gap_by_r²SCANh_in_eV": 4.59}, "notes_on_the_results": {"notes": ["Band gap (r²SCANh): 4.59 eV, indirect, from Γ to M. The least direct gap is 5.39 eV, at a point near k = (0, 0.33, 0.17). Spin–orbit coupling, which is left out, may narrow this gap. In our tests on 207 iodides, pooled over methods from PBE and r²SCAN to hybrids and G₀W₀, it took 0.2 eV off the gap in the median, and up to 0.5. r²SCAN+rVV10's own gap is 3.90 eV, and its least direct gap is 4.68 eV. Here k is in the reciprocal axes of the conventional cell."]}, "run_times": {"this_calculation": ["r²SCANh single point with band energies (3 atoms, 75 k-points, bands at 4 k-points): 24 s on 16 vCPUs (AMD EPYC)."]}}